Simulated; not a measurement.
{"material": "YB₁₂ on 4H-SiC(0001)", "family": "contacts to silicon carbide", "design": {"semiconductor": "4H-SiC", "face": "(0001)", "contact": "YB12"}, "name": "YB₁₂ on 4H-SiC(0001)", "semiconductor": "4H-SiC", "semiconductor_face": "(0001)", "contact": "YB12", "contact_structure": "relaxed from COD 2310102", "contact_space_group": "Fm-3m", "spin": "none, so any magnetic order is left out", "terminating_element": null, "segregated_element": null, "method": "Periodic cells of alternating semiconductor and contact, each with two interfaces and its own orientation of the contact, which takes the strain. The learned potential PET-MAD chose each cell's endings and arrangement. Our DFT code then relaxed all but the semiconductor's middle in r²SCAN (PAW, 480 eV). A barrier joins r²SCAN's Fermi level to the bulk's HSE06 band edges through the electrostatic potential in that middle, with spin–orbit coupling in the valence edge. It is the named face's, and the interface energy is the mean of that face's and the opposite one's. The interface energy is against the bulk semiconductor and the strained contact, whose strain energy is the learned potential's, at the chemical potentials given, which are in the middle of any range that is left free, and against the pure element for any added atoms. That with no reservoir has each cell at the potentials that favour it least, of those that the two crystals allow. A relaxation has settled once its forces are under 0.12 eV/Å and the next step promises under 0.03 eV, or once they are under 0.35 eV/Å and two steps have gained under 0.03 eV.", "check_against_measurements": {"summary": "This method failed its comparison with measurements on such contacts. Against 8 published barriers of cleanly laid or reacted contacts on bare 6H-SiC, it was 0.39 eV off (root mean square), and 0.18 eV too high on average. Seven more, on oxygen-covered 3C-SiC, were 0.71 eV too low. Over all 15, the difference between two contacts was 0.51 eV off, which is worse than the 0.41 eV of predicting none, and had the right sign in only 12 of 23 pairs that differ by 0.2 eV or more. Most compounds, and interface energies, are unchecked. The calculated gaps are 0.11 to 0.14 eV under the measured ones in Hara's thesis (Kyoto University). So these values are this method's, and aren't known to be a real contact's.", "properties": {}}, "notes": ["with one cell, the barrier is that of the arrangement found, and another search could give a different one", "on this polar face the barrier is rough, as the potential's slope in the semiconductor's middle is followed in a straight line to the face", "every interface is clean and at 0 K; the search lets the outer 3 to 4 Å of each crystal mix, which for a reactive metal can take up most or all of the contact, as that may be only 11 Å thick", "the search is short and can miss the lowest arrangement, and the barriers have no image lowering or band bending", "the k-mesh is shifted to leave out the zone's centre, so states at a band's very edge aren't sampled; a negative barrier means that the Fermi level lies in the band, and its size is rough", "VASP supplied the band edges' small steps from the k-mesh to the true extrema, and the spin–orbit shift", "the search could add or remove outer atoms, so the element that meets the contact needn't be the one that usually ends this face"], "electron_barrier_eV": 2.48, "hole_barrier_eV": 0.66, "hse06_band_gap_eV": 3.14, "interface_energy_J_per_m2": 1.54, "interface_energy_with_no_reservoir_J_per_m2": 1.82, "values_are": "means over the cells", "cells_without_a_result": 0, "barrier_standard_error_eV": 0.27, "barrier_standard_error_is": "from the 0.27 eV by which such a contact's cells usually scatter", "chemical_potentials_against_the_elements_eV": {"Si": -0.36, "C": -0.36, "Y": -1.74, "B": -0.14}, "cells": [{"contact_face": "(111)", "contact_strains_percent": [0.6, 0.6], "area_angstrom2": 24.6, "formula": "C27B42Si27Y4", "electron_barrier_eV": 2.48, "hole_barrier_eV": 0.66, "interface_energy_J_per_m2": 1.54, "rough_electron_barrier_at_the_opposite_face_eV": 1.57, "k_mesh": [6, 6, 1], "largest_force_eV_per_angstrom": 0.073, "relaxation_settled": true, "thickest_mixed_layer_angstrom": 0.0, "contact_atoms": 46, "contact_atoms_over_3.6_angstrom_from_the_semiconductors": 32, "structure_from_the_learned_potential": {"lattice_angstrom": [[0.0, 5.327, 0.0], [-4.614, -2.664, 0.0], [-1.534, -0.894, 38.494]], "species": ["B", "B", "B", "B", "B", "B", "B", "B", "B", "Y", "B", "B", "B", "C", "C", "C", "Si", "Si", "Si", "C", "C", "C", "Si", "Si", "Si", "C", "C", "C", "Si", "Si", "Si", "C", "C", "C", "Si", "Si", "Si", "C", "C", "C", "Si", "Si", "Si", "C", "C", "C", "Si", "Si", "Si", "C", "C", "C", "Si", "Si", "Si", "C", "C", "C", "Si", "Si", "Si", "C", "C", "C", "Si", "Si", "Si", "B", "B", "B", "Y", "B", "B", "B", "B", "B", "B", "B", "B", "B", "B", "B", "B", "Y", "B", "B", "B", "B", "B", "B", "B", "B", "B", "B", "B", "B", "Y", "B", "B", "B"], "cartesian_positions_angstrom": [[-0.06, -0.028, -14.723], [-1.49, 2.626, -14.722], [-3.074, 0.061, -14.722], [-1.561, 4.43, -14.678], [-3.074, 1.796, -14.676], [-4.601, -0.904, -14.677], [-2.037, 3.402, -13.243], [-3.726, 2.717, -13.241], [-3.477, -0.804, -13.242], [-1.541, 0.885, -12.546], [-3.868, 0.169, -11.872], [-1.001, 3.26, -11.871], [-4.372, 1.892, -11.868], [-3.102, 0.022, -10.408], [-1.506, 2.67, -10.406], [-0.01, 5.292, -10.407], [-3.069, 1.797, -9.767], [-1.564, -0.896, -9.768], [-4.597, -0.909, -9.766], [-4.61, -0.904, -7.878], [-3.065, 1.782, -7.878], [-1.55, -0.889, -7.878], [-4.612, 0.885, -7.259], [-1.537, 0.884, -7.242], [-3.075, 3.548, -7.234], [-1.54, 0.887, -5.347], [-3.077, -1.777, -5.343], [-4.616, 0.887, -5.358], [-4.616, -0.888, -4.724], [-1.538, 4.438, -4.724], [-3.079, 1.774, -4.724], [-4.614, -0.888, -2.836], [-1.538, 4.44, -2.836], [-3.076, 1.776, -2.836], [-3.076, 0.0, -2.205], [0.0, 0.0, -2.205], [-1.538, 2.664, -2.205], [-3.076, 0.0, -0.312], [0.0, 0.0, -0.312], [-1.538, 2.664, -0.312], [-4.614, -0.888, 0.312], [-1.538, 4.44, 0.312], [-3.076, 1.776, 0.312], [-4.614, -0.888, 2.199], [-1.538, 4.44, 2.199], [-3.076, 1.776, 2.199], [-1.538, 0.888, 2.83], [-3.076, -1.776, 2.83], [-4.614, 0.888, 2.83], [-1.532, 0.89, 4.723], [-3.078, -1.777, 4.723], [-4.615, 0.896, 4.723], [-4.608, -0.875, 5.354], [-1.549, 4.442, 5.354], [-3.069, 1.769, 5.354], [-3.064, 1.76, 7.236], [-4.603, -0.868, 7.236], [-1.559, -0.887, 7.236], [-4.613, 2.666, 7.812], [-1.537, 2.665, 7.885], [-3.076, 0.003, 7.943], [-4.614, 2.666, 9.622], [-1.538, 2.665, 9.77], [-3.077, 0.001, 9.94], [-1.427, 4.434, 10.425], [-3.126, 1.876, 10.426], [-0.062, 1.684, 10.428], [-0.668, 4.564, 12.349], [-0.321, 0.966, 12.352], [-3.614, 2.461, 12.354], [-3.07, -0.001, 12.964], [-2.566, 2.535, 13.704], [-1.13, 3.621, 13.703], [-0.906, 1.836, 13.704], [-4.624, 0.869, 15.139], [-1.542, 0.905, 15.14], [-3.054, 3.544, 15.142], [-3.122, 1.741, 15.178], [-1.54, -0.832, 15.178], [-4.559, -0.918, 15.182], [-2.076, 1.778, 16.626], [-2.026, 3.573, 16.626], [-0.499, 2.632, 16.627], [-4.61, 2.659, 17.316], [-2.569, 0.902, 18.021], [-4.109, -0.018, 18.023], [-2.54, -0.892, 18.023], [-0.026, 1.753, 19.477], [-1.523, 0.888, 19.477], [-3.075, 1.801, 19.478], [-3.074, 3.531, 19.479], [-0.012, 3.551, 19.482], [-1.511, 4.416, 19.483], [-3.605, -0.896, 20.935], [-3.578, 0.9, 20.937], [-2.038, -0.02, 20.937], [-1.536, 2.656, 21.645], [-4.119, -1.759, 22.33], [-1.034, -0.033, 22.332], [-4.07, 1.776, 22.332]]}, "structure_relaxed_in_r2scan": {"lattice_angstrom": [[0.0, 5.327, 0.0], [-4.614, -2.664, 0.0], [-1.533, -0.901, 38.513]], "species": ["B", "B", "B", "B", "B", "B", "B", "B", "B", "Y", "B", "B", "B", "C", "C", "C", "Si", "Si", "Si", "C", "C", "C", "Si", "Si", "Si", "C", "C", "C", "Si", "Si", "Si", "C", "C", "C", "Si", "Si", "Si", "C", "C", "C", "Si", "Si", "Si", "C", "C", "C", "Si", "Si", "Si", "C", "C", "C", "Si", "Si", "Si", "C", "C", "C", "Si", "Si", "Si", "C", "C", "C", "Si", "Si", "Si", "B", "B", "B", "Y", "B", "B", "B", "B", "B", "B", "B", "B", "B", "B", "B", "B", "Y", "B", "B", "B", "B", "B", "B", "B", "B", "B", "B", "B", "B", "Y", "B", "B", "B"], "cartesian_positions_angstrom": [[-0.054, -0.019, -14.724], [-1.501, 2.633, -14.709], [-3.075, 0.054, -14.709], [-1.552, 4.439, -14.686], [-3.072, 1.787, -14.68], [-4.615, -0.898, -14.675], [-2.04, 3.445, -13.236], [-3.707, 2.711, -13.242], [-3.516, -0.813, -13.231], [-1.541, 0.88, -12.542], [-3.858, 0.178, -11.878], [-1.014, 3.269, -11.886], [-4.35, 1.901, -11.888], [-3.1, 0.016, -10.404], [-1.505, 2.668, -10.414], [-0.006, 5.29, -10.409], [-3.071, 1.795, -9.763], [-1.562, -0.9, -9.762], [-4.594, -0.912, -9.762], [-4.612, -0.906, -7.875], [-3.065, 1.78, -7.875], [-1.55, -0.888, -7.875], [-4.613, 0.884, -7.255], [-1.538, 0.884, -7.238], [-3.076, 3.547, -7.231], [-1.538, 0.885, -5.347], [-3.076, -1.778, -5.344], [-4.613, 0.886, -5.358], [-4.614, -0.888, -4.722], [-1.537, 4.437, -4.722], [-3.076, 1.774, -4.722], [-4.614, -0.888, -2.836], [-1.538, 4.44, -2.836], [-3.076, 1.776, -2.836], [-3.076, 0.0, -2.205], [0.0, 0.0, -2.205], [-1.538, 2.664, -2.205], [-3.076, 0.0, -0.312], [0.0, 0.0, -0.312], [-1.538, 2.664, -0.312], [-4.614, -0.888, 0.312], [-1.538, 4.44, 0.312], [-3.076, 1.776, 0.312], [-4.614, -0.888, 2.199], [-1.538, 4.44, 2.199], [-3.076, 1.776, 2.199], [-1.538, 0.888, 2.83], [-3.076, -1.776, 2.83], [-4.614, 0.888, 2.83], [-1.532, 0.889, 4.719], [-3.076, -1.779, 4.719], [-4.614, 0.893, 4.719], [-4.607, -0.878, 5.35], [-1.546, 4.44, 5.35], [-3.069, 1.768, 5.35], [-3.063, 1.765, 7.232], [-4.602, -0.873, 7.232], [-1.548, -0.886, 7.232], [-4.609, 2.666, 7.815], [-1.533, 2.667, 7.87], [-3.071, 0.002, 7.922], [-4.607, 2.668, 9.632], [-1.529, 2.668, 9.755], [-3.067, 0.004, 9.919], [-1.426, 4.428, 10.415], [-3.105, 1.879, 10.415], [-0.054, 1.7, 10.412], [-0.676, 4.557, 12.364], [-0.324, 0.968, 12.359], [-3.607, 2.448, 12.348], [-3.075, 0.001, 12.964], [-2.582, 2.557, 13.703], [-1.114, 3.613, 13.71], [-0.936, 1.809, 13.705], [-4.62, 0.872, 15.156], [-1.548, 0.896, 15.154], [-3.062, 3.551, 15.145], [-3.114, 1.742, 15.18], [-1.549, -0.843, 15.187], [-4.57, -0.907, 15.176], [-2.069, 1.775, 16.637], [-2.045, 3.562, 16.636], [-0.505, 2.643, 16.635], [-4.617, 2.656, 17.307], [-2.563, 0.898, 18.036], [-4.114, -0.01, 18.033], [-2.555, -0.9, 18.034], [-0.02, 1.76, 19.495], [-1.522, 0.894, 19.491], [-3.075, 1.795, 19.494], [-3.075, 3.529, 19.498], [-0.018, 3.559, 19.49], [-1.515, 4.425, 19.49], [-3.6, -0.904, 20.955], [-3.596, 0.893, 20.953], [-2.041, -0.01, 20.952], [-1.537, 2.659, 21.67], [-4.112, -1.772, 22.352], [-1.039, -0.02, 22.35], [-4.087, 1.766, 22.354]]}}], "notes_on_the_results": {"notes": ["the search could add or remove atoms at the chemical potentials given, as if from a reservoir, and the interface energy includes what that gained; had the two crystals been their only source, with pure elements left over, the same cells would give 1.82 J/m², or less if those elements reacted in turn"]}, "run_times": ["structure search with the learned potential PET-MAD (100 atoms): 568 s on 16 vCPUs (AMD EPYC).", "r²SCAN relaxation in our DFT code (100 atoms): 66 s on 16 vCPUs (AMD EPYC).", "r²SCAN single point in our DFT code (100 atoms): 120 s on 16 vCPUs (AMD EPYC)."]}